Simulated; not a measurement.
{"formula": "TlAgV2O6", "space_group": "C2/c", "property": "Seebeck coefficient against doping and temperature", "of": {"carriers": "holes"}, "method": {"name": "Boltzmann equation at a constant relaxation time, on r²SCAN's bands with spin–orbit coupling", "program": "The DFT code and BoltzTraP2 26.3.1", "known_error": "In our only tests with gaps over 1 eV in r²SCAN, on three oxides and TiCoSb, whose gaps reach 2.2 eV, it fell short of all 14 measured coefficients, typically by a third."}, "notes": ["BoltzTraP2 interpolated the bands from 84 k-points that symmetry leaves distinct, and misses further points near the edges by about 2 meV.", "Each mass is that of one parabolic band with as many holes and the same conductivity or Seebeck coefficient.", "The values without an axis are for grains of all orientations side by side. In so low a symmetry the axes are the conductivity's principal ones, which are found anew at each doping and temperature.", "While one sign of carrier conducts, the coefficient depends on how the relaxation time changes with energy, and not on its length. The second set of values has scattering in proportion to the density of states, which in doped crystals missed measurements by more, nearly always falling short, and sometimes had the wrong sign.", "Doping only moves the Fermi level in the static crystal's bands, which is crude at 10²¹ per cm³. Phonon drag and polarons are left out, and whether the crystal can be so doped or so heated isn't calculated.", "The remaining notes are on the crystal's structure and ground state.", "r²SCAN puts Cu's and Ag's filled d levels too high, so such a compound's gap is typically 0.8 to 1.5 eV too narrow, and can close."], "caution": "Some of these results are doubtful; see the notes after them.", "values": {"net_doping_per_cm3": [1e+18, 1e+19, 1e+20, 1e+21], "seebeck_coefficient_microvolt_per_K": {"300 K": [802, 604, 406, 205], "600 K": [836, 638, 439, 238], "900 K": [856, 658, 460, 260]}, "seebeck_coefficient_with_scattering_by_density_of_states_microvolt_per_K": {"300 K": [793, 595, 396, 200], "600 K": [843, 645, 446, 248], "900 K": [871, 673, 475, 276]}, "seebeck_coefficient_by_axis_microvolt_per_K": {"best conducting": {"300 K": [798, 600, 401, 204], "600 K": [840, 642, 443, 243], "900 K": [860, 662, 464, 264]}, "second": {"300 K": [807, 608, 409, 207], "600 K": [834, 635, 436, 235], "900 K": [854, 656, 457, 257]}, "third": {"300 K": [806, 607, 408, 205], "600 K": [831, 633, 434, 233], "900 K": [852, 654, 455, 255]}}, "conductivity_over_relaxation_time_1e18_per_ohm_m_s": {"300 K": [0.0014, 0.014, 0.14, 1.3], "600 K": [0.0009, 0.009, 0.089, 0.85], "900 K": [0.00067, 0.0067, 0.066, 0.64]}, "conductivity_over_relaxation_time_by_axis_1e18_per_ohm_m_s": {"best conducting": {"300 K": [0.0019, 0.019, 0.19, 1.7], "600 K": [0.0012, 0.012, 0.12, 1.1], "900 K": [0.00091, 0.0091, 0.091, 0.88]}, "second": {"300 K": [0.0013, 0.013, 0.13, 1.3], "600 K": [0.00086, 0.0086, 0.085, 0.81], "900 K": [0.00063, 0.0063, 0.063, 0.6]}, "third": {"300 K": [0.001, 0.01, 0.1, 0.93], "600 K": [0.00063, 0.0063, 0.063, 0.59], "900 K": [0.00046, 0.0046, 0.046, 0.43]}}, "fermi_level_below_the_valence_band_top_eV": {"300 K": [-0.2, -0.14, -0.08, -0.01], "600 K": [-0.44, -0.32, -0.2, -0.07], "900 K": [-0.68, -0.5, -0.32, -0.14]}, "conductivity_mass_in_electron_masses": {"300 K": [20, 20, 20, 22], "600 K": [31, 31, 32, 33], "900 K": [42, 42, 42, 44]}, "seebeck_mass_in_electron_masses": {"300 K": [11, 11, 11, 10], "600 K": [7.1, 7.1, 7.1, 6.6], "900 K": [5.5, 5.5, 5.5, 5.3]}, "highest_power_factor_over_relaxation_time_1e10_W_per_m_K2_s": {"300 K": 5.5, "600 K": 4.8, "900 K": 4.3}, "doping_at_that_power_factor_per_cm3": {"300 K": 1e+21, "600 K": 1e+21, "900 K": 1e+21}, "seebeck_coefficient_at_that_power_factor_microvolt_per_K": {"300 K": 205, "600 K": 238, "900 K": 260}, "gap_of_these_bands_eV": 2.35}, "structure": {"cell": {"a": 10.743, "b": 10.184, "c": 5.839, "beta": 103.48}, "sites": [["Tl", "4e", 0, 0.2142, 0.25], ["Ag", "4e", 0, 0.6063, 0.25], ["V", "8f", 0.2139, 0.0822, 0.7834], ["O", "8f", 0.127, 0.4234, 0.1501], ["O", "8f", 0.1553, 0.0115, 0.0198], ["O", "8f", 0.1628, 0.2339, 0.7308]], "relaxed_in": "r²SCAN", "starting_structure": "a measured one from the Crystallography Open Database"}, "ground_state": {"method": "r²SCAN", "program": "dft", "energy_above_hull_meV_per_atom": 0, "magnetic_order": "none"}, "notes_on_the_results": {"notes": ["The holes are so heavy that they may hop rather than move in bands, which the calculation assumes.", "The bands have a gap of 2.35 eV, against a gap of 2.38 eV without spin–orbit coupling.", "Within 0.3 eV of their top, the valence bands have maxima at the zone-boundary point k = (1, 0, 0) (one valley), at the zone-boundary point k = (1, 0, −0.5) (one valley, 0.04 eV lower), at the zone-boundary point k = (0.5, 0.5, 0) (2 valleys, 0.05 eV lower) and at Γ (one valley, 0.16 eV lower). Here k is in the reciprocal axes of the conventional cell. Valleys with a barrier of under 15 meV between them count as one.", "The highest power factor is sought among the dopings of 10¹⁷ to 10²¹ per cm³ that give the coefficient the carriers' own sign, and leave the Fermi level within 0.5 eV of the gap. At 300, 600 and 900 K it is still rising at one of those limits."]}, "run_times": {"this_property": ["r²SCAN+SOC single point with band energies, 2 runs (20 atoms, 36 k-points): 25 s (bands at 46 k-points) and 44 s (bands at 74 k-points) on 16 vCPUs.", "BoltzTraP2, band interpolation and Boltzmann transport (20 atoms, 18 bands, 84 irreducible k-points): 4 s on 4 vCPUs (AMD EPYC).", "BoltzTraP2, band interpolation and search for valleys (20 atoms, 18 bands, 84 irreducible k-points): 2 s on 4 vCPUs (AMD EPYC).", "Together these used 19 vCPU-minutes."]}}